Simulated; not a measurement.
{"formula": "MnScInS3", "space_group": "Cmcm", "property": "band gap", "method": {"name": "HSE06, without phonons or spin–orbit coupling", "program": "dft", "known_error": "In our tests on eight chalcogenides of divalent manganese, HSE06 missed the measured gap by 0.3 eV on average, and was about 1 eV too narrow in the one oxide."}, "notes": ["Whether the gap is direct is judged in the zone of the magnetic cell, which is twice as large as the crystal's primitive cell and folds its bands.", "HSE06 with spin–orbit coupling isn't set up here for magnets.", "Spin–orbit coupling, which is left out, may change this gap.", "The remaining notes are on the crystal's structure and ground state.", "r²SCAN can choose the wrong magnetic order, or give one to a crystal that really has none."], "structure": {"cell": {"a": 3.764, "b": 13.744, "c": 10.255}, "sites": [["Mn", "4c", 0, 0.4275, 0.25], ["Sc", "4a", 0, 0, 0], ["In", "4c", 0, 0.7163, 0.25], ["S", "4c", 0, 0.0414, 0.25], ["S", "8f", 0, 0.373, 0.0347]], "relaxed_in": "r²SCAN", "starting_structure": "a calculated one from the Alexandria database"}, "values": {"band_gap_eV": 1.65, "gap_type": "indirect", "least_direct_gap_eV": 2.02, "band_gap_with_spin_orbit_eV": null}, "ground_state": {"method": "r²SCAN", "program": "dft", "energy_above_hull_meV_per_atom": 93, "band_gap_eV": 1.01, "magnetic_order": "antiferromagnetic"}, "run_times": {"this_property": ["HSE06 single point with band energies (24 atoms, 12 k-points, bands at 10 k-points, spin-polarised): 98 s on 16 vCPUs (AMD EPYC)."]}}